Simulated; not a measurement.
{"formula": "Sr2Au4Ga3Si", "space_group": "P-4m2", "property": "Mössbauer parameters", "of": {"nucleus": "197Au"}, "method": {"name": "r²SCAN", "program": "dft", "known_error": "Those of linear gold(I) were 11 to 38% too small, and those of square-planar gold(III) up to 1.9 mm/s off, most of all where the measured one is near zero."}, "notes": ["Spin–orbit coupling is left out, which can move the gradients at and beside Au. In our tests it moved some heavy elements' by next to nothing, and Bi's in Bi₂Se₃ by over half.", "The line was fitted to shifts from −1.47 to +2.45 mm/s, so one outside that range may be further off."], "caution": "Some of these results are doubtful; see the notes after them.", "structure": {"cell": {"a": 4.496, "c": 10.412}, "sites": [["Sr", "2g", 0, 0.5, 0.2531], ["Au", "1a", 0, 0, 0], ["Au", "1b", 0.5, 0.5, 0], ["Au", "2g", 0, 0.5, 0.6229], ["Ga", "1c", 0.5, 0.5, 0.5], ["Ga", "2g", 0, 0.5, 0.8724], ["Si", "1d", 0, 0, 0.5]], "relaxed_in": "r²SCAN", "starting_structure": "a calculated one from the Alexandria database"}, "values": {"sites": {"Au1": {"isomer_shift_mm_per_s": null, "quadrupole_splitting_mm_per_s": 0.61, "Vzz_1e21_V_per_m2": 5.71, "asymmetry": 0, "Vzz_axis": "along c"}, "Au2": {"isomer_shift_mm_per_s": null, "quadrupole_splitting_mm_per_s": 0.68, "Vzz_1e21_V_per_m2": 6.42, "asymmetry": 0, "Vzz_axis": "along c"}, "Au3": {"isomer_shift_mm_per_s": null, "quadrupole_splitting_mm_per_s": -0.75, "Vzz_1e21_V_per_m2": -6.91, "asymmetry": 0.35, "Vzz_axis": "at right angles to c"}}}, "ground_state": {"method": "r²SCAN", "program": "dft", "energy_above_hull_meV_per_atom": 19, "magnetic_order": "none"}, "notes_on_the_results": {"notes": ["The parameters are for atoms at rest. Velocities are for the γ ray of 77.3 keV. The splitting has the sign of eQVzz, for the ground level's tabulated quadrupole moment Q of +547 mb (Stone, IAEA, INDC(NDS)-0833, 2021). A site's number counts its element's sites in the structure's order.", "At Au1 the isomer shift comes out as +3.73 mm/s.", "At Au1, a coarser mesh of k-points changes the quadrupole splitting by 0.05 mm/s.", "At Au2 the isomer shift comes out as +3.75 mm/s.", "At Au2, a coarser mesh of k-points changes the quadrupole splitting by 0.09 mm/s.", "At Au3 the isomer shift comes out as +4.46 mm/s.", "By Löwdin's projections in the DFT code, Au1's d orbitals hold 9.60 electrons, and dxy + dx²−y² − (dxz + dyz)/2 − dz² is 0.00, with z along the axis of Vzz; Au2's d orbitals hold 9.60 electrons, and dxy + dx²−y² − (dxz + dyz)/2 − dz² is 0.00, with z along the axis of Vzz; Au3's d orbitals hold 9.53 electrons, and dxy + dx²−y² − (dxz + dyz)/2 − dz² is +0.02, with z along the axis of Vzz. These counts move charge from anions to cations, so they compare only between sites with like neighbours, and to about 0.03 electron. A positive imbalance makes Vzz more positive, but uneven p orbitals, which aren't counted, often outweigh it.", "The isomer shift is against a source in Pt, from the density at the nucleus by a straight line that is fitted to the measured shifts of 12 sites. It misses those by nearly a fifth of their range, so the shift isn't given as a value."]}, "run_times": {"this_property": ["r²SCAN single point with electric field gradients (10 atoms, 1,960 k-points): 2.5 min on 4 vCPUs (Intel Xeon).", "r²SCAN single point with electric field gradients on a coarser k-mesh as a check (10 atoms, 864 k-points): 2.0 min on 4 vCPUs (Intel Xeon).", "r²SCAN single point (10 atoms, 432 k-points): 48 s on 4 vCPUs (AMD EPYC).", "Together these used 21 vCPU-minutes."]}}